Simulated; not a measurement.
{"formula": "Mg6AgSn5", "space_group": "Cmmm", "property": "electric field gradients and quadrupole couplings", "method": {"name": "r²SCAN", "program": "dft", "known_error": "In our tests on 74 crystals, 83 quadrupole couplings of various elements lay typically 10% from the measured ones, and within 25% four times in five, though small ones can be far off."}, "notes": ["The gradients are for atoms at rest. Vzz is the tensor's principal value of largest size. A coupling is the size of eQVzz/h, for the isotope's tabulated quadrupole moment Q (Stone, IAEA, INDC(NDS)-0833, 2021). A site's number counts its element's sites in the structure's order.", "Spin–orbit coupling is left out, which can move the gradients at and beside Sn. In our tests it moved some heavy elements' by next to nothing, and Bi's in Bi₂Se₃ by over half.", "The remaining notes are on the crystal's structure and ground state.", "r²SCAN puts grey tin, the reference for Sn, about 0.1 eV per atom too far below white tin, the metal (against the real difference in Mehl et al., arXiv:2010.07168). So a metal's formation energy can be about 0.1 eV too high for each Sn atom, as our fit to measured intermetallics also finds, with a wide scatter. That changes its energy above the hull only where elemental Sn is a competing phase."], "caution": "Some of these results are doubtful; see the notes after them.", "structure": {"cell": {"a": 5.295, "b": 16.117, "c": 6.422}, "sites": [["Mg", "4k", 0, 0, 0.249], ["Mg", "8n", 0, 0.3447, 0.2437], ["Ag", "2b", 0.5, 0, 0], ["Sn", "2c", 0.5, 0, 0.5], ["Sn", "4i", 0, 0.1672, 0], ["Sn", "4j", 0, 0.1805, 0.5]], "relaxed_in": "r²SCAN", "starting_structure": "a calculated one from the Alexandria database"}, "values": {"sites": {"Mg1": {"Vzz_1e21_V_per_m2": 0.58, "asymmetry": 0.68, "Vzz_axis": "along b", "isotope": "25Mg", "quadrupole_coupling_size_MHz": 2.79, "highest_NQR_line_MHz": 0.78}, "Mg2": {"Vzz_1e21_V_per_m2": -0.45, "asymmetry": 0.65, "Vzz_axis": "at 45° to its shortest bond (to Ag)", "isotope": "25Mg", "quadrupole_coupling_size_MHz": 2.16, "highest_NQR_line_MHz": 0.605}, "Ag": {"Vzz_1e21_V_per_m2": -1.85, "asymmetry": 0.13}, "Sn1": {"Vzz_1e21_V_per_m2": 5.98, "asymmetry": 0.79}, "Sn2": {"Vzz_1e21_V_per_m2": 6.0, "asymmetry": 0.72}, "Sn3": {"Vzz_1e21_V_per_m2": null}}}, "ground_state": {"method": "r²SCAN", "program": "dft", "energy_above_hull_meV_per_atom": 141, "magnetic_order": "none"}, "notes_on_the_results": {"notes": ["In 10²¹ V/m², Vzz comes out as −0.99 (asymmetry 0.46) at Sn3. That isn't given as a value, since it changes much with the k-points.", "At Mg2, a coarser mesh of k-points changes the gradient by 6%.", "At Ag, Sn1 and Sn2, a coarser mesh of k-points may change the gradient by up to a quarter, or by 0.04 × 10²¹ V/m² where it is small."]}, "run_times": {"this_property": ["r²SCAN single point with electric field gradients, 2 runs (12 atoms): 10 s (320 k-points) and 17 s (672 k-points) on 16 vCPUs (AMD EPYC)."]}}